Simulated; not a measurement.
{"formula": "Ca7CuPt2O12", "space_group": "C2", "property": "electric field gradients and quadrupole couplings", "method": {"name": "r²SCAN", "program": "dft", "known_error": "In our tests on 74 crystals, none a known magnet or with a U, 83 quadrupole couplings lay typically 10% from the measured ones, but small ones can be far off, and in four salts with nearly degenerate d orbitals Fe's Mössbauer splittings were mostly 1.6 to 3 times too large."}, "notes": ["The gradients are for atoms at rest. Vzz is the tensor's principal value of largest size. A coupling is the size of eQVzz/h, for the isotope's tabulated quadrupole moment Q (Stone, IAEA, INDC(NDS)-0833, 2021). A site's number counts its element's sites in the structure's order.", "Spin–orbit coupling is left out, which can move the gradients at and beside Pt. In our tests it moved some heavy elements' by next to nothing, and Bi's in Bi₂Se₃ by over half.", "The gradients are those of the magnetic state, whose order, uneven filling of the orbitals or slight distortion can give a site a gradient or an asymmetry that the structure's symmetry forbids. Where it makes a site's atoms differ, the largest is given. An NQR line leaves out the hyperfine field of that order, which would split it.", "The remaining notes are on the crystal's structure and ground state.", "r²SCAN binds monovalent Cu in oxides too weakly against divalent Cu and the metal, by about 0.1 eV for each Cu atom in our test against measurement. So it makes Cu₂O unstable against CuO and Cu, though the real one is stable.", "r²SCAN can choose the wrong magnetic order, or give one to a crystal that really has none."], "caution": "Some of these results are doubtful; see the notes after them.", "values": {"sites": {"Ca1": {"Vzz_1e21_V_per_m2": -2.21, "asymmetry": 0.34, "isotope": "43Ca", "quadrupole_coupling_size_MHz": 2.18, "highest_NQR_line_MHz": 0.461}, "Ca2": {"Vzz_1e21_V_per_m2": -5.25, "asymmetry": 0.05, "isotope": "43Ca", "quadrupole_coupling_size_MHz": 5.18, "highest_NQR_line_MHz": 1.11}, "Ca3": {"Vzz_1e21_V_per_m2": -1.68, "asymmetry": 0.32, "isotope": "43Ca", "quadrupole_coupling_size_MHz": 1.66, "highest_NQR_line_MHz": 0.352}, "Ca4": {"Vzz_1e21_V_per_m2": -2.22, "asymmetry": 0.65, "isotope": "43Ca", "quadrupole_coupling_size_MHz": 2.19, "highest_NQR_line_MHz": 0.449}, "Ca5": {"Vzz_1e21_V_per_m2": -2.38, "asymmetry": 0.22, "isotope": "43Ca", "quadrupole_coupling_size_MHz": 2.35, "highest_NQR_line_MHz": 0.501}, "Cu": {"Vzz_1e21_V_per_m2": -7.0, "asymmetry": 0.29, "Vzz_axis": "along b", "isotope": "63Cu", "quadrupole_coupling_size_MHz": 37.2, "highest_NQR_line_MHz": 18.9}, "Pt": {"Vzz_1e21_V_per_m2": null}, "O1": {"Vzz_1e21_V_per_m2": 12.2, "asymmetry": 0.15, "isotope": "17O", "quadrupole_coupling_size_MHz": 7.52, "highest_NQR_line_MHz": 2.25}, "O2": {"Vzz_1e21_V_per_m2": 8.29, "asymmetry": 0.98, "isotope": "17O", "quadrupole_coupling_size_MHz": 5.13, "highest_NQR_line_MHz": 1.36}, "O3": {"Vzz_1e21_V_per_m2": 12.1, "asymmetry": 0.14, "isotope": "17O", "quadrupole_coupling_size_MHz": 7.47, "highest_NQR_line_MHz": 2.23}, "O4": {"Vzz_1e21_V_per_m2": 11.5, "asymmetry": 0.17, "isotope": "17O", "quadrupole_coupling_size_MHz": 7.09, "highest_NQR_line_MHz": 2.11}, "O5": {"Vzz_1e21_V_per_m2": -9.05, "asymmetry": 0.87, "isotope": "17O", "quadrupole_coupling_size_MHz": 5.6, "highest_NQR_line_MHz": 1.51}, "O6": {"Vzz_1e21_V_per_m2": 11.9, "asymmetry": 0.15, "isotope": "17O", "quadrupole_coupling_size_MHz": 7.39, "highest_NQR_line_MHz": 2.21}}}, "structure": {"cell": {"a": 9.145, "b": 9.311, "c": 6.487, "beta": 91.1}, "sites": [["Ca", "2a", 0, 0, 0], ["Ca", "2a", 0, 0.3582, 0], ["Ca", "2b", 0, 0.2104, 0.5], ["Ca", "4c", 0.1808, 0.6836, 0.1341], ["Ca", "4c", 0.1867, 0.5415, 0.6322], ["Cu", "2b", 0, 0.8036, 0.5], ["Pt", "4c", 0.246, 0.8693, 0.75], ["O", "4c", 0.0641, 0.4741, 0.3034], ["O", "4c", 0.0557, 0.7645, 0.793], ["O", "4c", 0.1359, 0.0518, 0.6868], ["O", "4c", 0.1372, 0.1878, 0.1822], ["O", "4c", 0.2131, 0.8038, 0.456], ["O", "4c", 0.2375, 0.4274, 0.9505]], "relaxed_in": "r²SCAN", "starting_structure": "a measured one from the Crystallography Open Database"}, "ground_state": {"method": "r²SCAN", "program": "dft", "energy_above_hull_meV_per_atom": 15, "magnetic_order": "ferromagnetic", "kind_of_order_is_decided_in_this_method": false}, "notes_on_the_results": {"notes": ["In 10²¹ V/m², Vzz comes out as −3.48 (asymmetry 0.24) at Pt. That isn't given as a value, since it's what is left of large parts that cancel, on which our codes have disagreed.", "By Löwdin's projections, Cu's d orbitals hold 9.33 electrons, and dxy + dx²−y² − (dxz + dyz)/2 − dz² is −0.53, with z along the axis of Vzz. These counts move charge from anions to cations, so they compare only between sites with like neighbours, and to about 0.03 electron. A positive imbalance makes Vzz more positive, but uneven p orbitals, which aren't counted, often outweigh it.", "Where the asymmetry is near 1, Vzz's sign and axis say little.", "The remaining notes are on the crystal's structure and ground state.", "The magnetic order is undecided, since the lowest states are too close to rank with confidence.", "The gap depends on the order: in r²SCAN and on the same k-points, another state, with opposed spins and no net moment, has a gap that is 0.10 eV wider.", "Without a U, the gap in r²SCAN of a compound with moments on an open d shell can be several times too narrow."]}, "run_times": {"this_property": ["r²SCAN single point with electric field gradients (22 atoms, 128 k-points, spin-polarised): 39 s on 16 vCPUs (AMD EPYC).", "r²SCAN single point (22 atoms, 128 k-points, spin-polarised): 56 s on 16 vCPUs (AMD EPYC).", "Together these used 25 vCPU-minutes."]}}